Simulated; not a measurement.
{"formula": "SrLa2F8", "space_group": "Cm", "property": "Pockels effect", "method": {"name": "r²SCAN perturbation theory for χ⁽²⁾, the Raman tensors, the Born charges and the vibrations at Γ, in a clamped cell at 0 K and at low optical frequency", "program": "The DFT code, with our own scripts for combining those by Veithen, Gonze and Ghosez's formula", "known_error": "In our tests on ten bulk crystals with gaps over 1.5 eV in r²SCAN, a main entry was typically 16% from the measured one and 0.6 to 1.3 times it, but three or four times off against films of AlN and GaN, and other entries were rougher."}, "notes": ["r is in Voigt's notation, with x along a, y along b and z normal to both. Symmetry gives the entries that aren't listed, and all change sign in the inverted crystal.", "Each largest value is over all polarisations of the light and directions of the field. The field's sense, which isn't given, is the one that makes r positive, and its parts' signs follow that.", "A field E changes the refractive index n by −n³rE/2.", "The electrons' and the ions' parts are given for the six largest entries only.", "The remaining notes are on the crystal's structure and ground state.", "The gap of a halide in r²SCAN is typically 25 to 35% too narrow, by our tests."], "structure": {"cell": {"a": 7.289, "b": 10.835, "c": 4.458, "beta": 105.52}, "sites": [["Sr", "2a", 0, 0, 0], ["La", "4b", 0.0111, 0.3204, 0.3853], ["F", "2a", 0.3737, 0, 0.0828], ["F", "2a", 0.6507, 0, 0.6872], ["F", "4b", -0.0016, 0.2322, 0.8763], ["F", "4b", 0.1976, 0.1337, 0.4412], ["F", "4b", 0.3141, 0.3656, 0.2851]], "relaxed_in": "r²SCAN", "starting_structure": "a calculated one from the Alexandria database"}, "values": {"largest_r_pm_per_V": 1.08, "largest_n3r_pm_per_V": 4.23, "largest_n3r_over_the_permittivity_along_the_field_pm_per_V": 0.44, "of_the_largest_r": {"light_polarised": "at θ = 83° from z and φ = 0° from x", "field": "at θ = 38° from z and φ = 180° from x", "electrons_part_pm_per_V": 0.03, "ions_part_pm_per_V": 1.05, "clamped_permittivity_along_the_field": 9.69, "vibrations_that_give_most": [{"frequency_cm-1": 239, "part_pm_per_V": -0.43, "kinetic_energy": "91% on F"}, {"frequency_cm-1": 92, "part_pm_per_V": 0.4, "kinetic_energy": "78% on Sr and 16% on La"}, {"frequency_cm-1": 263, "part_pm_per_V": 0.37, "kinetic_energy": "98% on F"}]}, "r_pm_per_V": {"r13": 0.81, "r11": -0.7, "r33": 0.27, "r21": -0.22, "r53": 0.2, "r42": -0.16, "r62": 0.11, "r51": 0.09, "r23": 0.07, "r31": -0.03}, "electrons_parts_pm_per_V": {"r13": 0.02, "r11": -0.02, "r33": -0.1, "r21": 0.0, "r53": 0.06, "r42": -0.05}, "ions_parts_pm_per_V": {"r13": 0.79, "r11": -0.69, "r33": 0.37, "r21": -0.22, "r53": 0.14, "r42": -0.11}, "refractive_indices_for_light_polarised": {"at θ = 11° from z and φ = 0° from x": 1.53, "at θ = 79° from z and φ = 180° from x": 1.58, "along b": 1.583}}, "ground_state": {"method": "r²SCAN", "program": "dft", "energy_above_hull_meV_per_atom": 72, "magnetic_order": "none"}, "notes_on_the_results": {"notes": ["The electrons' response keeps r²SCAN's own gap, which is about 7.4 eV on its k-mesh, though a mesh can miss the band edges. The cell is clamped, as above its acoustic resonances, so the part that a piezoelectric strain adds is left out.", "The product n³r is largest for about the same light and field as r.", "The ratio of n³r to the clamped permittivity along the field is largest for about the same light and field as r."]}, "run_times": {"this_property": ["r²SCAN DFPT Raman tensors and χ⁽²⁾ with their ground state (11 atoms, 36 k-points, further k-points of its own for the field's response): 32 s on 16 vCPUs (Intel Xeon).", "r²SCAN DFPT Γ-point phonons, permittivity and Born charges with their ground state (11 atoms, 75 k-points, further k-points of its own for the field's response): 42 s on 16 vCPUs (Intel Xeon).", "Together these used 20 vCPU-minutes."]}}